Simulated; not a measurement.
{"formula": "C2H4F2O6Pb2S2", "space_group": "C2/c", "property": "band gap", "method": {"name": "HSE06, without phonons or spin–orbit coupling, but for the values that name the coupling", "program": "dft", "known_error": "In our tests on ten halides of Tl or Pb, HSE06 without spin–orbit coupling missed the measured gap by 0.3 eV on average, either way."}, "notes": ["HSE06's band edges were sought on its k-mesh, at points where the ground state's bands lie at or near their edges, and where its own levels pointed to a narrower gap. So a place that symmetry doesn't fix is usually taken from those bands, and is only rough.", "The change that spin–orbit coupling makes to the gap is from HSE06 made self-consistent with it.", "In our tests on five halides of Tl or Pb, HSE06's gap with the coupling was 0.4 to 1.0 eV narrower than the measured one.", "Coordinates of k are in the reciprocal axes of the conventional cell."], "structure": {"cell": {"a": 21.542, "b": 4.591, "c": 8.784, "beta": 100.11}, "sites": [["Pb", "8f", 0.1942, 0.0184, 0.352], ["H", "8f", 0.025, 0.2532, 0.6153], ["H", "8f", 0.0288, 0.2532, 0.4139], ["C", "8f", 0.0269, 0.3902, 0.5146], ["O", "8f", 0.0969, 0.2431, 0.1904], ["O", "8f", 0.1024, 0.2481, 0.9156], ["O", "8f", 0.1506, 0.3573, 0.5823], ["S", "8f", 0.1, 0.424, 0.0543], ["F", "8f", 0.2478, 0.4606, 0.8751]], "relaxed_in": "r²SCAN+rVV10", "starting_structure": "a measured one from the Crystallography Open Database"}, "values": {"band_gap_eV": 5.83, "gap_type": "indirect, but nearly direct", "valence_top_at": "zone-boundary point k = (0.5, 0.5, 0)", "conduction_bottom_at": "near k = (0.35, 0.42, 0.18)", "least_direct_gap_eV": 5.85, "least_direct_gap_at": "near k = (0, 0.5, 0)", "band_gap_with_spin_orbit_eV": 5.26, "gap_type_with_spin_orbit": "indirect", "least_direct_gap_with_spin_orbit_eV": 5.3}, "ground_state": {"method": "r²SCAN+rVV10", "program": "dft", "energy_above_hull_meV_per_atom": 96, "band_gap_eV": 4.93, "band_gap_with_spin_orbit_eV": 4.35, "magnetic_order": "none"}, "notes_on_the_results": {"notes": ["At their nearest, the two edges' k-points lie 0.17 Å⁻¹ apart."]}, "run_times": {"this_property": ["HSE06 single point with band energies, 2 runs (36 atoms): 33 s (15 k-points, bands at 4 k-points) and 33 s (10 k-points, bands at 5 k-points) on 16 vCPUs (AMD EPYC).", "HSE06+SOC single point with band energies (36 atoms, 10 k-points, bands at 5 k-points): 2.1 min on 32 vCPUs (AMD EPYC).", "Together these used 86 vCPU-minutes."]}}